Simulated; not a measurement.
{"formula": "Cu3NbS4", "space_group": "P-43m", "property": "an insulator's band gap by Slater's half-occupation idea, a semilocal stand-in for GW", "method": {"name": "the DFT-1/2 method, starting from the crystal as relaxed in r²SCAN", "program": "VASP 6.6.1; Quantum ESPRESSO 7.5 for the free atoms' tabulated potentials", "run_in": "PBEsol-1/2", "in_general": "Ferreira, Marques and Teles's method (2008) adds to PBEsol the change in an atom's potential on losing half an electron, cut off to give the widest gap. It is self-consistent, without spin–orbit coupling. Quantum ESPRESSO's atomic code gives that change in the potential, and VASP the levels. Our own scripts trim the change, add it to the PAW data, choose the shells and radii, and find the band edges.", "caveats": ["The compounds of copper(I) that we compared with measurement have much Cu d at the top too. On average the gaps of three halides and an oxide came out 0.9 eV too narrow, and those of six chalcopyrites with S, Se or Te 0.3 eV.", "Its base functional and its rule for d shells were kept here partly because the alternatives overshot measured gaps further, and this crystal may have been among those compared."]}, "notes": ["In plain PBEsol, the valence top's projection on the atoms' orbitals is 57% Cu d and 39% S p. Half an electron was taken from each of Cu 3d and S 3p."], "values": {"band_gap_in_PBEsol-1/2_in_eV": 2.5, "excess_of_the_least_direct_gap_over_the_band_gap_in_PBEsol-1/2_in_eV": 0.21}, "structure": {"cell": {"a": 5.485}, "sites": [["Cu", "3c", 0, 0.5, 0.5], ["Nb", "1b", 0.5, 0.5, 0.5], ["S", "4e", 0.2568, 0.2568, 0.2568]], "relaxed_in": "r²SCAN", "starting_structure": "a measured one from the Crystallography Open Database"}, "notes_on_the_results": {"notes": ["Band gap in PBEsol-1/2, by VASP, on the structure that r²SCAN gave: 2.50 eV, indirect, from R to X. The least direct gap is 2.71 eV, at a point near k = (0.5, 0.5, 0.4). Here k is in the reciprocal axes of the conventional cell.", "The radii were scanned on a coarser k-mesh, where plain PBEsol gives a gap of 1.64 eV. Each shell was scanned with the other kept shells corrected. With Cu 3d's potential cut off at 1.71, 2.00 and 2.34 Å, the gap is 2.45, 2.50 and 2.45 eV, against 1.82 without it, so 1.99 Å was taken, at the peak of a curve through those. With S 3p's potential cut off at 1.46, 1.71 and 2.00 Å, the gap is 2.46, 2.50 and 2.46 eV, against 2.22 without it, so 1.70 Å was taken, at the peak of a curve through those.", "With the correction, the projection is 59% Cu d and 37% S p at the valence top, and 55% Nb d, 20% S p and 18% Cu d at the conduction bottom. The compounds of copper(I) that we compared with measurement have much Cu d at the top too. On average the gaps of three halides and an oxide came out 0.9 eV too narrow, and those of six chalcopyrites with S, Se or Te 0.3 eV.", "Band gap in r²SCAN itself, by our DFT code in the ground state: 1.83 eV, indirect, from R to X."]}, "run_times": {"this_calculation": ["VASP, PBEsol-1/2 ground state and band-edge search, with the coarser runs that choose the correction (8 atoms, 54 k-points): 3.1 min on 16 vCPUs (Intel Xeon)."]}}